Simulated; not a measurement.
{"formula": "Ca2Pt2Bi", "space_group": "C2/c", "property": "optical response and colour of a metal", "method": {"name": "r²SCAN", "program": "dft", "known_error": "In our tests on 21 metals, its reflectance near 633 nm missed the measured one by 4 percentage points in the median, but by 19 to 28 in copper, TiN and AuAl₂, and in an earlier test by 38 in VN."}, "notes": ["The spectrum is that of independent particles, without local fields or spin–orbit coupling. The free electrons' damping isn't calculated, but taken as 0.1 eV. The transitions between bands are smeared by 0.1 eV, and their lifetimes, which would smooth peaks and dips, are left out.", "A reflectance is a flat surface's at normal incidence, and the colour is that of its mirror reflection in daylight. They and ε are means over polarisations. The film is free-standing and has that mean ε, and the sunlight is AM1.5G. The sphere is far smaller than the wavelength, and a value for a range is a mean over photon energy.", "The lowest plasmon is taken as the first energy at which ε₁ rises through zero with an ε₂ under 2, or under 5 if that zero is sharp. The strongest peak of energy loss can lie far higher. Over 8 eV ε₁ often grazes zero, so the plasmon can be many eV wide, and another zero could have counted. Its energy hasn't been tested against measurement."], "structure": {"cell": {"a": 10.091, "b": 5.65, "c": 8.387, "beta": 104.33}, "sites": [["Ca", "8f", 0.151, 0.1565, 0.1519], ["Pt", "8f", 0.137, 0.3707, 0.4883], ["Bi", "4e", 0, 0.6836, 0.25]], "relaxed_in": "r²SCAN", "starting_structure": "a calculated one from the Alexandria database"}, "values": {"unscreened_plasma_energy_of_free_electrons_eV": 3.16, "least_unscreened_plasma_energy_over_polarisations_eV": 2.26, "polarisation_of_plasmon_and_onset": "in the direction in which the crystal conducts best", "lowest_plasmon_eV": 11.64, "interband_onset_eV": null, "reflectance_percent": {"450 nm": 43, "550 nm": 47, "633 nm": 45, "650 nm": 45}, "permittivity_at_633_nm": {"ε1": 4.9, "ε2": 16}, "interband_ε2": {"0.5 eV": 32, "0.75 eV": 19, "1 eV": 21, "1.25 eV": 17, "1.5 eV": 16, "2 eV": 16, "3 eV": 11, "5 eV": 7.1}, "colour_CIELAB": {"L*": 74, "a*": -3, "b*": 4, "C*": 5}, "sunlight_absorbed_by_an_opaque_piece_percent": 50, "daylight_through_a_10_nm_film_percent": 29, "width_of_hyperbolic_range_eV": 0.0, "absorption_of_a_small_sphere_in_water_um2_per_um3": {"400 to 700 nm": 18, "700 to 1350 nm": 6.9}, "mean_interband_ε2_from_800_to_2500_nm": 20}, "ground_state": {"method": "r²SCAN", "program": "dft", "energy_above_hull_meV_per_atom": 58, "magnetic_order": "none"}, "notes_on_the_results": {"notes": ["The free electrons' plasma energy is 3.16 eV (4.1 nearly perpendicular to the ab plane, 2.8 along b and 2.3 at 5° from a). The plasmon is given for light polarised in the direction in which the crystal conducts best. That polarisation's ε₁ first rises through zero at 1.80 eV, but with an ε₂ of 10 that is too damped to count as a plasmon. The lowest zero that is sharp, or has little loss, is the plasmon at 11.64 eV.", "For light polarised in the direction in which the crystal conducts best, the ε₂ of the transitions between bands is already over 1 at 0.3 eV, the lowest energy that is looked at, so no onset is given. A clear window, in which it stays under 1 just above the plasmon, is looked for only where the plasmon lies under 5 eV.", "At 633 nm, by axis, ε is 0.54 + 11i at 31° from c, 5.3 + 13i along b and 9.0 + 23i at 17° from a. Depending on the polarisation, the reflectance runs from 41 to 52%, a contrast of 11 points.", "The absorption of a small sphere of it in water has no strong, clear peak between 0.5 and 5 eV, but rises to 70 μm² per μm³ by 5 eV. The sphere's plasmon needs ε₁ near −3.5 and a small ε₂.", "From 2.06 eV to 4.72 eV, ε₁ is negative for one polarisation and positive for another, and that is the widest of several such stretches. But to count as hyperbolic it has to be larger in size than ε₂ in both, and no such range is 0.05 eV wide. Within that stretch it comes nearest at 2.60 eV, where ε is −4.1 + 13i at 25° from c and 3.6 + 11i along b."]}, "run_times": {"this_property": ["r²SCAN single point with independent-particle optics (10 atoms, 288 k-points, 178 bands, k·p interpolation between the k-points): 71 s on 16 vCPUs (AMD EPYC)."]}}